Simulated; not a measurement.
{"formula": "MgCu3Ga3", "space_group": "R-3", "property": "Bader charges", "method": {"name": "r²SCAN, with Bader's analysis of the density", "program": "our DFT code", "known_error": "In our tests on over 100 crystals, our DFT code's and VASP's mean charges of an element differed by 0.01 e in the median, and by about 0.3 e at most, in perchlorates, where our DFT code's match a calculation with all the electrons."}, "notes": ["A Bader charge is not an oxidation state: in a salt it's usually smaller, and in an alloy it also counts how the atoms share the space.", "Our own script averages the atoms' charges, and gives any maximum of the density on a bond between two like atoms of a non-metal or metalloid to those atoms.", "Electrons between the atoms, as in an electride, count as an atom's unless the density has a maximum there."], "values": {"mean_charges_e": {"Mg": 1.58, "Cu": -0.51, "Ga": -0.02}, "mean_basin_volumes_Å3": {"Mg": 6.1, "Cu": 16.4, "Ga": 18.0}}, "structure": {"cell": {"a": 7.231, "c": 14.48}, "sites": [["Mg", "6c", 0, 0, 0.1709], ["Cu", "18f", 0.0022, 0.3026, 0.5462], ["Ga", "18f", 0.0019, 0.6627, 0.2883]], "relaxed_in": "r²SCAN", "starting_structure": "a calculated one from the Alexandria database"}, "ground_state": {"method": "r²SCAN", "program": "our DFT code", "energy_above_hull_meV_per_atom": 49, "magnetic_order": "none"}, "run_times": {"this_property": ["Our DFT code, r²SCAN single point with Bader charges (14 atoms, 500 k-points): 13 s on 16 vCPUs (AMD EPYC)."]}}